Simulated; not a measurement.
{"formula": "LaCuAlSi2", "space_group": "I-4m2", "property": "optical response and colour of a metal", "method": {"name": "r²SCAN", "program": "dft", "known_error": "In our tests on 21 metals, its reflectance near 633 nm missed the measured one by 4 percentage points in the median, but by 19 to 28 in copper, TiN and AuAl₂, and in an earlier test by 38 in VN."}, "notes": ["The spectrum is that of independent particles, without local fields or spin–orbit coupling. The free electrons' damping isn't calculated, but taken as 0.1 eV. The transitions between bands are smeared by 0.1 eV, and their lifetimes, which would smooth peaks and dips, are left out.", "A reflectance is a flat surface's at normal incidence, and the colour is that of its mirror reflection in daylight. They and ε are means over polarisations. The film is free-standing and has that mean ε, and the sunlight is AM1.5G. The sphere is far smaller than the wavelength, and a value for a range is a mean over photon energy. The dip is the lowest clear local minimum from 390 to 750 nm, and its place is only rough.", "r²SCAN puts the filled d bands of Cu too high, so any transitions from them begin too low, in a true metal by some tenths of an eV. r²SCAN misplaces the f levels of La, so the transitions from or to them are unreliable.", "The lowest plasmon is taken as the first energy at which ε₁ rises through zero with an ε₂ under 2, or under 5 if that zero is sharp. The strongest peak of energy loss can lie far higher. Over 8 eV ε₁ often grazes zero, so the plasmon can be many eV wide, and another zero could have counted. Its energy hasn't been tested against measurement."], "values": {"unscreened_plasma_energy_of_free_electrons_eV": 4.8, "least_unscreened_plasma_energy_over_polarisations_eV": 3.78, "polarisation_of_plasmon_and_onset": "along c", "lowest_plasmon_eV": 14.82, "interband_onset_eV": null, "reflectance_percent": {"450 nm": 51, "550 nm": 50, "633 nm": 55, "650 nm": 57}, "permittivity_at_633_nm": {"ε1": -1.8, "ε2": 19}, "dip_in_reflectance": {"wavelength_nm": 520, "reflectance_percent": 47}, "interband_ε2": {"0.5 eV": 33, "0.75 eV": 34, "1 eV": 34, "1.25 eV": 28, "1.5 eV": 26, "2 eV": 18, "3 eV": 16, "5 eV": 9.1}, "plasmonic_quality_−ε1/ε2_at_633_nm": 0.1, "colour_CIELAB": {"L*": 76, "a*": 5, "b*": 0, "C*": 5}, "sunlight_absorbed_by_an_opaque_piece_percent": 42, "daylight_through_a_10_nm_film_percent": 27, "width_of_hyperbolic_range_eV": 0.0, "absorption_of_a_small_sphere_in_water_um2_per_um3": {"400 to 700 nm": 14, "700 to 1350 nm": 4.6}, "mean_interband_ε2_from_800_to_2500_nm": 31}, "structure": {"cell": {"a": 4.124, "c": 10.668}, "sites": [["La", "2a", 0, 0, 0], ["Cu", "2c", 0, 0.5, 0.25], ["Al", "2d", 0, 0.5, 0.75], ["Si", "4e", 0, 0, 0.3837]], "relaxed_in": "r²SCAN", "starting_structure": "a calculated one from the Alexandria database"}, "ground_state": {"method": "r²SCAN", "program": "dft", "energy_above_hull_meV_per_atom": 60, "magnetic_order": "none"}, "notes_on_the_results": {"notes": ["The free electrons' plasma energy is 4.80 eV (3.8 across c and 6.4 along c). The plasmon is given for light polarised along c, where the crystal conducts best. With the transitions between bands, the lowest plasmon lies at 14.82 eV, where that polarisation's ε₁ rises through zero and ε₂, with the free electrons' part, is 0.28.", "For light polarised along c, the ε₂ of the transitions between bands is already over 1 at 0.3 eV, the lowest energy that is looked at, so no onset is given. A clear window, in which it stays under 1 just above the plasmon, is looked for only where the plasmon lies under 5 eV.", "At 633 nm, by axis, ε is 0.17 + 20i across c and −5.8 + 16i along c. Depending on the polarisation, it reflects 54% across c and 59% along c, a contrast of 5 points.", "The absorption of a small sphere of it in water has no strong, clear peak between 0.5 and 5 eV, but rises to 58 μm² per μm³ by 5 eV. The sphere's plasmon needs ε₁ near −3.5 and a small ε₂.", "From 1.94 eV to 3.40 eV, ε₁ is negative for one polarisation and positive for another, and that is the widest of several such stretches. But to count as hyperbolic it has to be larger in size than ε₂ in both, and no such range is 0.05 eV wide. Within that stretch it comes nearest at 3.16 eV, where ε is 4.4 + 18i across c and −5.7 + 13i along c."]}, "run_times": {"this_property": ["r²SCAN single point with independent-particle optics (5 atoms, 800 k-points, 400-point k-mesh for the optics, 62 bands, k·p interpolation between the k-points): 41 s on 4 vCPUs (AMD EPYC)."]}}